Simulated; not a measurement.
{"formula": "BeGeP2", "space_group": "I-42d", "property": "vacancy", "of": {"defect": "Ge vacancy", "ends_as": "P on Ge's site beside a vacancy of P", "charge": 0}, "method": {"name": "r²SCAN supercell, relaxed in a fixed cell", "program": "dft", "known_error": "In 25 pure metals the vacancy's energy was 0.3 eV from the measured one on average and up to 1.1 eV off, and five vacancies other than O's in compounds with a gap were 0.2 to 1.1 eV too low; no alloy or metallic compound was checked, and of magnetic compounds only two oxides, whose O vacancies were 0.3 and 0.9 eV too high."}, "notes": ["It is in a supercell of 64 atoms that repeats every 10.4 Å.", "In the compound the chemical potential of Ge is at most its element's, and wherever it is lower, the vacancy costs less by as much.", "Only the neutral defect was calculated, though in a crystal with a gap a charged one may cost less.", "The remaining notes are on the crystal's structure and ground state.", "The gap in r²SCAN is typically 20 to 30% too narrow, by our tests."], "caution": "Some of these results are doubtful; see the notes after them.", "values": {"formation_energy_with_its_atom_put_in_its_element_eV": 2.5, "element_as": "Ge (space group Fd-3m)", "change_of_net_moment_muB": 0.0}, "structure": {"cell": {"a": 5.185, "c": 10.399}, "sites": [["Be", "4a", 0, 0, 0], ["Ge", "4b", 0, 0, 0.5], ["P", "8d", 0.2245, 0.25, 0.125]], "relaxed_in": "r²SCAN", "starting_structure": "a calculated one from the Materials Project"}, "ground_state": {"method": "r²SCAN", "program": "dft", "energy_above_hull_meV_per_atom": 0, "magnetic_order": "none"}, "notes_on_the_results": {"notes": ["With no atom moved, it would take 4.84 eV in a run without spin, and perhaps far less with spin.", "Relaxing moves the nearest atoms: 4 P by 0.06 to 2.24 Å inwards. One P atom moves into the empty site and leaves its own, so the defect is an antisite beside a vacancy of P. The distances that shorten by 0.4 Å or more, to under 3.6 Å, are 3 P–P from 3.80 to 2.24 Å, 1 Ge–P from 4.27 to 3.59 Å and 1 Be–P from 4.26 to 3.58 Å.", "The crystal's gap in r²SCAN is 1.14 eV, and the vacancy leaves no level deep in it, and no free electrons or holes.", "A learned potential (PET-OMat) gave DFT its first guess. It also pushed the atoms around this vacancy to look for other minima, and the lowest that it reached in that way led DFT to the form that counts. Such a search can miss a still lower one. Five further starting structures for DFT had a new bond or two between the vacancy's anions, or one anion moved into the empty site. Those gave no clearly lower form. Also relaxed: the same site from the undistorted crystal, 2.01 eV higher (its largest move is Ge's 0.06 Å); the same site from a starting structure with bonded anions, 2.12 eV higher (its largest move is P's 0.74 Å and its shortest new contact is P–P at 2.38 Å); the same site from a starting structure with bonded anions, 2.52 eV higher (its largest move is P's 0.73 Å and its shortest new contact is P–P at 2.40 Å)."]}, "run_times": {"this_property": ["The learned potential PET-OMat, relaxations of a supercell with a vacancy (63 atoms, 1 defect position): 32 s on 16 vCPUs (AMD EPYC).", "r²SCAN relaxation in a fixed cell, 13 runs (9 k-points): from 18 s (63 atoms, 5 steps) to 49 s (63 atoms, spin-polarised, 4 steps) on 16 vCPUs (AMD EPYC), summing to 6.8 min.", "r²SCAN single point, 23 runs (63 atoms): from 17 s to 55 s (both of those: 9 k-points, spin-polarised) on 16 vCPUs (AMD EPYC), summing to 12 min.", "r²SCAN single point, 3 runs: from 5 s (8 atoms, 72 k-points) to 28 s (63 atoms, 9 k-points) on 4 vCPUs (AMD EPYC), summing to 39 s.", "Together these used 5.3 vCPU-hours.", "Its runs, timed or not, include those on the perfect crystal, but not any shared ones behind its element's energy."]}}